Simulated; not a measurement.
{"formula": "Rb2Li2SiO4", "space_group": "P-1", "property": "quasiparticle band gap", "method": {"name": "G₀W₀ from r²SCAN, without phonons or spin–orbit coupling, but for the values that name the coupling", "program": "dft", "known_error": "In our tests on 11 crystals to which it gave over 7 eV, G₀W₀ from r²SCAN missed the measured band gap by 0.45 eV on average and by up to 0.9, and was too wide in all five oxides and too narrow in three of four fluorides."}, "notes": ["For the gap with spin–orbit coupling, each band edge is moved as the coupling moves it in r²SCAN.", "Excitons absorb light below this gap: by some tens of meV in a covalent semiconductor, by up to several tenths of an eV in an oxide, and by 1 to 4 eV where molecular ions or separate groups, such as NO₂⁻ or VO₄³⁻, hold them.", "The DFT code gives the quasiparticle levels, and our own scripts extrapolate them in plane waves and k-points and interpolate them onto a denser mesh of k-points.", "Coordinates of k are in the reciprocal axes of the conventional cell."], "caution": "Some of these results are doubtful; see the notes after them.", "values": {"band_gap_eV": 7.22, "gap_type": "indirect", "valence_top_at": "zone-boundary point k = (0, 0, 0.5)", "conduction_bottom_at": "Γ", "least_direct_gap_eV": 7.32, "least_direct_gap_at": "Γ", "numerical_error_eV": 0.1, "quasiparticle_weight_at_valence_top": 0.8, "quasiparticle_weight_at_conduction_bottom": 0.87, "gap_between_the_same_states_in_r²SCAN_eV": 4.78, "gap_between_the_same_states_with_bare_exchange_eV": 14.0, "band_gap_with_spin_orbit_eV": 7.22, "least_direct_gap_with_spin_orbit_eV": 7.32}, "structure": {"cell": {"a": 5.458, "b": 5.634, "c": 8.672, "alpha": 83.65, "beta": 74.92, "gamma": 85.94}, "sites": [["Rb", "2i", 0.025, 0.1521, 0.2651], ["Rb", "2i", 0.2911, 0.7256, 0.0205], ["Li", "2i", 0.1971, 0.593, 0.4197], ["Li", "2i", 0.4287, 0.1857, 0.4387], ["Si", "2i", 0.3535, 0.3137, 0.72], ["O", "2i", 0.1398, 0.3581, 0.6128], ["O", "2i", 0.2298, 0.2057, 0.9023], ["O", "2i", 0.4196, 0.8663, 0.3807], ["O", "2i", 0.4994, 0.5598, 0.7191]], "relaxed_in": "r²SCAN", "starting_structure": "a calculated one from the Materials Project"}, "ground_state": {"method": "r²SCAN", "program": "dft", "energy_above_hull_meV_per_atom": 0, "band_gap_eV": 4.78, "magnetic_order": "none"}, "notes_on_the_results": {"notes": ["Those differ slightly, which adds to the error of any difference between the runs, and can by itself fail a check.", "On 24 k-points, with the screening and the empty bands cut off at 100 eV, G₀W₀'s gap is an unconverged 6.58 eV. Extrapolating the mesh, from 12 and 24 points, changes that by −0.01 eV. Extrapolating the basis, by runs with harder PAW files and cutoffs of up to 260 eV on a coarser mesh, and by a remainder that is fitted to higher cutoffs in small cells, changes it by +0.65 eV. An edge lies between the mesh's points, where the correction is interpolated. The numerical error is about ±0.10 eV, mostly from the basis.", "Spin–orbit coupling changes r²SCAN's gap by under 0.02 eV."]}, "run_times": {"this_property": ["G₀W₀@r²SCAN quasiparticle energies with their ground state, 2 runs (18 atoms, 633 bands, 100 eV screening cutoff): 16 s (2 k-points) and 48 s (12 k-points) on 4 vCPUs (Intel Xeon).", "G₀W₀@r²SCAN quasiparticle energies with their ground state (18 atoms, 24 k-points, 633 bands, 100 eV screening cutoff): 69 s on 16 vCPUs (Intel Xeon).", "G₀W₀@r²SCAN quasiparticle energies with their ground state, 2 runs (18 atoms, 2 k-points): 2.0 min (677 bands, 105 eV screening cutoff) and 5.0 min (1,282 bands, 165 eV screening cutoff) on 4 vCPUs (Intel Xeon).", "G₀W₀@r²SCAN quasiparticle energies with their ground state (18 atoms, 2 k-points, 2,486 bands, 260 eV screening cutoff): 4.5 min on 16 vCPUs (Intel Xeon).", "r²SCAN single point with band energies, 2 runs (18 atoms, 36 k-points): 18 s (bands at 1 k-point) and 21 s (bands at 14 k-points) on 4 vCPUs (Intel Xeon).", "r²SCAN+SOC single point with band energies (18 atoms, 36 k-points, with a search for the band edges over many further k-points): 21 s on 16 vCPUs (Intel Xeon).", "Together these used 2.2 vCPU-hours."]}}